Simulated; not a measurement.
{"property": "binding of a point defect to a dislocation", "host": "SiC", "host_structure": "4H", "dislocation": "basal 90° Shockley partial", "burgers_vector": "1/3⟨1-100⟩, 1.78 Å long", "line": "⟨11-20⟩", "glide_plane": "(0001)", "core": "Si core", "form": "glide set, with the double-period reconstruction", "defect": "P in place of Si", "series": ["Substitutes for Si, and its vacancy, at the basal 90° Shockley partial (Si core; double period) in 4H-SiC, by defect", "P in place of Si at the dislocations of 4H-SiC, by dislocation"], "definition": "The defect's energy in the perfect crystal less that at its best place found at the core, each over the same cell without it, so that a positive value means attraction. The defect is defined by the atoms added and removed, and may take any shape. The main value has the Fermi level at the middle of each method's own gap, and on each side the charge that HSE06 makes stable there, among those found. The cores' own bands keep their filling.", "cell": "A periodic cell of 896 atoms, 12.3 Å long along the line, has two straight dislocations of opposite sign, joined by a ribbon of single Shockley stacking fault. Each lies 19 Å from the nearest other, and the cell was strained to cancel its mean stress, except along the line. The two cores are chemically unlike. One dislocation takes the defect.", "method": "Plane-wave PAW DFT in our DFT code, at 0 K, with no vibrations or spin–orbit coupling. Every run has a cutoff of 330 eV (the middle of its fade, and below the program's default for many elements) and Gaussian smearing of 0.01 eV. r²SCAN relaxed the structures, at its own lattice. The values in HSE06 and a dielectric-dependent r²SCAN hybrid (15.1% exact exchange, which is 1/ε∞ in r²SCAN) are single points on those. Each supercell's energy follows our DFT code's search for lower electronic states, magnetic ones included. The reference is a perfect supercell of 896 atoms with the same length along the line. Forces are under 0.02 eV/Å, at the k-point (¼, ¼, ¼). Charged cells have Kumagai and Oba's correction, with r²SCAN's static permittivity (a mean of 10.0), and the two cells are aligned by the potential at the atoms farthest from the cores. A charge counts only where our own test finds its carriers bound to the defect, and not spread through the cell or along a core. A carrier that only a hybrid's own relaxation would trap is missed.", "search": "At the core the learned potential PET-MAD made 64 relaxations, from unlike sites and from random leaps. At each charge of the main search another learned potential relaxed 42 starts. DFT relaxed 15 structures: the lowest of those and some sites picked for their strain or bonding, and at other charges its own lowest and some with a bond opened. The perfect crystal was searched likewise, with 6 in DFT.", "known_errors": "This kind of calculation missed its small check against measurements. In Si, r²SCAN binds neutral O 44% and neutral B 90% more strongly than measured, and neutral Au 53% more weakly, though measurements average over sites. A weaker check of sites, mostly against images of nitride alloys, passed with 9 of 10: in eight cases in GaN, AlN and diamond (four from one experiment) r²SCAN puts the solute on the observed side of the core, as its size alone would, and in GaN it picks the dislocation that gathers more Al, but not the one that gathers more Mg. Binding energies in other hosts, and the charge levels, are unchecked. In 15 repeats, a cell with 1.8 times the atoms changed r²SCAN's binding by 0.025 eV (3%) on average, and by up to 0.08 eV (20%) for a charged dopant in GaAs. In 5, a longer line changed it by 0.016 eV (1%) on average. In 29 random cases, two searches from different seeds, one twice as wide and neither with exchanges of atoms, gave main values within 0.05 eV in 25. For a vacancy and an interstitial in SiC they differed by 0.6 and 0.7 eV (19 and 66%). In 6 cases the energy at some charge differed by over 0.1 eV, so the other charges and the levels are less sure. On 67 bindings in 14 semiconductors, r²SCAN in VASP differed by 0.024 eV (2%) on average, and at most by 0.18 eV (43%), for Cu in InP. That leaves out five in which VASP ended in another spin state, and those in which it gave no value. In 58 tests of r²SCAN, PBEsol and RPBE on small cells, these settings gave forces within 0.5% of those at 600 eV with the default cores.", "charge": {"at_the_core": 1, "in_the_perfect_crystal": 1}, "binding_energy_eV": {"r²SCAN": 0.75, "HSE06": 0.7, "dielectric-dependent r²SCAN hybrid": 0.76}, "agreement": "All find attraction. They span 0.06 eV, or 8% of their mean size.", "second_code": {"about": "r²SCAN single points on the same structures and k-points, in VASP at 520 eV with its own PAW files and from the same starting moments, with the charge +1 on both sides.", "binding_eV": {"VASP": 0.73, "our DFT code": 0.75}}, "by_charge": {"+2": {"r²SCAN at the core": "3 C + 1 Si at 1.80–2.35 Å, 1.0 μB, but not stable while the clean core is neutral, so the core itself may hold these carriers", "r²SCAN in the perfect crystal": "not calculated"}, "+1": {"r²SCAN at the core": "3 C + 1 Si at 1.80–2.35 Å, 0.0 μB", "r²SCAN in the perfect crystal": "4 C at 1.82 Å, 0.0 μB", "binding_eV": {"r²SCAN": 0.75, "HSE06": 0.7}}, "0": {"r²SCAN at the core": "3 C + 1 Si at 1.82–2.31 Å, 1.0 μB", "r²SCAN in the perfect crystal": "leaves electrons in a band"}, "−1": {"r²SCAN at the core": "3 C at 1.80–1.83 Å, 0.0 μB, but not stable while the clean core is neutral, so the core itself may hold these carriers", "r²SCAN in the perfect crystal": "leaves electrons in a band"}}, "charge_levels": {"about": "Transitions between the charges that count, in eV above the perfect crystal's valence edge, so with no shallow, hydrogen-like ones. HSE06 has only the charges that r²SCAN makes stable in or near its gap, at the core or in the crystal. The core's are given only within the window in which the clean core stays neutral, as judged by the clean array's bands and by opening a bond to trap two carriers.", "r²SCAN": {"crystal's_gap": 2.61, "in_the_perfect_crystal": "none found", "window": [0.48, 2.4], "at_the_core": {"+1/0": 2.32}, "binding_eV_with_the_Fermi_level_at_the_window's_ends": [0.75, 0.83]}, "HSE06": {"crystal's_gap": 3.14, "in_the_perfect_crystal": "none found", "window": [0.6, 2.91], "at_the_core": {"+1/0": 2.79}, "binding_eV_with_the_Fermi_level_at_the_window's_ends": [0.7, 0.82]}}, "by_place": {"about": "r²SCAN's binding at each unlike place that it relaxed, with the charge +1 there and in the perfect crystal. The crystal has hexagonal and cubic sites, and the reference is the lower, so a place of the other sort includes their difference.", "columns": ["x from the core's middle (Å)", "y", "the clean site's volume (% over the crystal's)", "nearest atoms", "binding (eV)"], "rows": [[2.5, 0.6, 12.3, "3 C + 1 Si at 1.80–2.35 Å", 0.75], [-2.4, 0.6, 14.5, "3 C + 1 Si at 1.80–2.35 Å", 0.69], [0.4, 0.7, 11.1, "3 C + 1 Si at 1.80–2.33 Å", 0.63], [1.8, 3.1, -5.3, "4 C at 1.79–1.81 Å", 0.26], [5.4, 10.5, 0.2, "4 C at 1.82 Å", 0.01, "between the dislocations"]]}, "structures_in_r²SCAN": {"about": "Of the main states. Atoms are given in Å from the guest, with z along the line, and at the core y normal to (0001). The crystal's nearest neighbours are 1.89 Å apart. A Löwdin charge depends on its basis, and suits only a comparison of the two places.", "clean_core": {"period_ang": 6.16, "in_6.16_ang_of_line": {"rings_of_3_4_5_or_7_atoms": {"5": 4, "7": 8}, "atoms_without_their_four_usual_neighbours": {"Si bonded to 3 C and 1 Si": 4}}, "shortest_and_longest_bonds_ang": {"Si–C": [1.83, 2.04], "Si–Si": [2.33, 2.33]}, "least_and_greatest_bond_angle_deg": [94, 134]}, "at_the_core": {"ang_from_the_core's_middle": 2.6, "side": "the extra half-plane's (compressed)", "clean_site's_Voronoi_volume_percent_over_the_crystal's": 12.3, "clean_site's_neighbours": {"C": 3, "Si": 1}, "electron's_potential_energy_at_the_clean_site_over_the_far_atoms'_eV": 0.47, "nearest_atoms": "3 C + 1 Si at 1.80–2.35 Å", "ang_off_its_site": 0.02, "host_atoms_that_moved_over_0.3_bonds": 0, "Lowdin_charge_e": 0.92, "moment_added_to_the_cell_muB": 0.0, "charge_correction_eV": 0.07, "atoms": ["P 0.00 0.00 0.00", "C 0.84 -0.76 -1.40", "C 0.18 1.79 0.14", "C 0.66 -0.74 1.56", "Si -2.11 0.01 -1.03", "Si -0.68 2.45 -1.40", "Si -0.03 -0.14 -2.96", "Si 2.62 -0.17 -1.41", "Si -0.70 2.39 1.72", "Si 0.44 -2.67 -1.39", "Si 2.56 -0.17 1.65", "Si 1.95 2.38 0.15", "C -3.04 -0.78 0.33", "Si 0.41 -2.67 1.65", "Si -0.05 -0.15 3.21", "C -0.63 -3.18 0.13", "C -2.42 1.81 -1.31", "C -1.79 -0.79 -2.71"]}, "in_the_perfect_crystal": {"nearest_atoms": "4 C at 1.82 Å", "ang_off_its_site": 0.0, "host_atoms_that_moved_over_0.3_bonds": 0, "Lowdin_charge_e": 1.3, "moment_added_to_the_cell_muB": 0.0, "charge_correction_eV": 0.07, "atoms": ["P 0.00 0.00 0.00", "C -1.71 -0.61 0.00", "C 0.86 -0.61 1.49", "C 0.86 -0.61 -1.49", "C 0.00 1.82 0.00", "Si -2.66 0.01 1.55", "Si 2.68 0.01 1.53", "Si -2.66 0.01 -1.55", "Si 2.68 0.01 -1.53", "Si -0.01 0.01 3.08", "Si -0.01 0.01 -3.08", "Si -0.90 2.51 1.55", "Si -0.90 2.51 -1.55", "Si 1.80 2.51 0.00", "Si -1.77 -2.54 0.00", "Si 0.88 -2.54 -1.53", "Si 0.88 -2.54 1.53", "C 0.00 -3.16 0.00"]}}, "run_times": ["r²SCAN relaxation of the host alone in the dipole's cell, with a search for lower electronic states, in our DFT code (896 atoms): 516 s on 32 vCPUs (AMD EPYC).", "a search of a defect's sites and shapes, with the learned potential PET-MAD, 2 runs (896 atoms): 225 to 293 s each on 16 vCPUs (AMD EPYC).", "r²SCAN relaxation of the defect in the dipole's cell, with a search for lower electronic states, in our DFT code, 12 runs (896 atoms): 612 to 4,637 s each on 32 vCPUs (AMD EPYC).", "relaxations with a learned potential, and not DFT, 7 runs (896 atoms): 9 to 13 s each on one shared H100.", "r²SCAN relaxation of the defect in the dipole's cell, with a search for lower electronic states, in our DFT code, 3 runs (896 atoms): 57 to 91 s each on one H100.", "r²SCAN relaxation of the host after the guest has left, in the dipole's cell, with a search for lower electronic states, in our DFT code (896 atoms): 36 s on one H100.", "HSE06 single point of the defect in the dipole's cell, with a search for lower electronic states, in our DFT code (896 atoms): 70 s on one H100.", "HSE06 single point of the host alone in the dipole's cell, with a search for lower electronic states, in our DFT code (896 atoms): 58 s on one H200.", "HSE06 single point of the defect in the dipole's cell, with a search for lower electronic states, in our DFT code, 2 runs (896 atoms): 56 to 65 s each on one H200.", "r²SCAN relaxation of carriers that the clean core traps, in the dipole's cell, with a search for lower electronic states, in our DFT code, 2 runs (896 atoms): 600 to 648 s each on 32 vCPUs (AMD EPYC).", "HSE06 single point of carriers that the clean core traps, in the dipole's cell, with a search for lower electronic states, in our DFT code (896 atoms): 62 s on one H200.", "dielectric-dependent r²SCAN hybrid single point of the defect in the dipole's cell, with a search for lower electronic states, in our DFT code (896 atoms): 87 s on one H200.", "dielectric-dependent r²SCAN hybrid single point of the host alone in the dipole's cell, with a search for lower electronic states, in our DFT code (896 atoms): 86 s on one H100.", "r²SCAN relaxation of the host alone in the perfect supercell, with a search for lower electronic states, in our DFT code (896 atoms): 455 s on 32 vCPUs (AMD EPYC).", "r²SCAN relaxation of the defect in the perfect supercell, with a search for lower electronic states, in our DFT code, 6 runs (896 atoms): 683 to 2,020 s each on 32 vCPUs (AMD EPYC).", "HSE06 single point of the defect in the perfect supercell, with a search for lower electronic states, in our DFT code (896 atoms): 58 s on one H200.", "HSE06 single point of the host alone in the perfect supercell, with a search for lower electronic states, in our DFT code (896 atoms): 61 s on one H200.", "dielectric-dependent r²SCAN hybrid single point of the defect in the perfect supercell, with a search for lower electronic states, in our DFT code (896 atoms): 80 s on one H200.", "dielectric-dependent r²SCAN hybrid single point of the host alone in the perfect supercell, with a search for lower electronic states, in our DFT code (896 atoms): 88 s on one H100."]}